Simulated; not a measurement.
{"formula": "NbGa2Al", "space_group": "I-4m2", "property": "orbital make-up of the electronic states", "method": {"name": "r²SCAN, with Löwdin's projections of the states", "program": "our DFT code", "known_error": "In our tests on 61 crystals, our DFT code and VASP agreed within 0.05 eV on a centre and 1 point on a share nine times in ten, but another choice of orbitals often changes a share by 10 to 60% of itself, and typically moves a centre by 0.1 eV, or by 0.3 for an early metal's d and 0.7 for a metal's p."}, "notes": ["Our DFT code projects the states on free atoms' orbitals, made orthogonal by Löwdin's method, and our own script averages over energy, so counts and shares are approximate.", "A shell's centre is the mean energy of the middle 80% of its filled states, over all its element's atoms, and its marks are the means around their 10% and 90% points. Its count includes its share of the bonds, so a formally empty shell has one too.", "Energies are from the Fermi level, and states are counted down to −17 eV. A shell may have gaps between its marks, so its centre is a mean and needn't be a level. Weight in a distant band can pull a mark far out, and the centre too.", "Densities of states are of both spins, and are converged to about 5%, except beside narrow peaks and in dips. Those at the Fermi level are averaged over about 0.1 eV, so beside a steep edge they take in its tail.", "The rest of the states lies in shells that aren't named, such as most elements' outer s, or in no orbital, as between the atoms. Most metals' empty p shells aren't projected on, so their neighbours' counts and shares take in part of that weight."], "structure": {"cell": {"a": 3.796, "c": 8.698}, "sites": [["Nb", "2a", 0, 0, 0], ["Ga", "2b", 0, 0, 0.5], ["Ga", "2c", 0, 0.5, 0.25], ["Al", "2d", 0, 0.5, 0.75]], "relaxed_in": "r²SCAN", "starting_structure": "a calculated one from the Alexandria database"}, "values": {"filled_shells": {"Nb 4d": {"electrons_per_atom": 4.7, "centre_eV": -2.53, "lower_mark_eV": -6.3, "upper_mark_eV": -0.7}, "Ga 4s": {"electrons_per_atom": 1.0, "centre_eV": -7.02, "lower_mark_eV": -10.4, "upper_mark_eV": -3.0}, "Ga 4p": {"electrons_per_atom": 2.0, "centre_eV": -4.22, "lower_mark_eV": -8.8, "upper_mark_eV": -1.6}, "Al 3p": {"electrons_per_atom": 2.0, "centre_eV": -4.36, "lower_mark_eV": -9.4, "upper_mark_eV": -1.5}}, "states_at_the_fermi_level_per_eV_per_atom": 0.12, "mean_states_per_eV_per_atom_in_ranges_from_the_fermi_level": {"−1.5 to 0 eV": 0.29, "−0.3 to 0 eV": 0.16, "0 to 0.3 eV": 0.082, "0 to 1.5 eV": 0.38}, "shares_at_the_fermi_level_percent": {"Nb 4d": 82, "Ga 4p": 10, "Al 3p": 5, "the rest": 3}, "states_at_the_fermi_level_per_eV_per_atom_of_its_element": {"Nb 4d": 0.39, "Ga 4s": 0.001, "Ga 4p": 0.023, "Al 3p": 0.022}}, "ground_state": {"method": "r²SCAN", "program": "our DFT code", "energy_above_hull_meV_per_atom": 0, "magnetic_order": "none"}, "notes_on_the_results": {"notes": ["Within 1.5 eV of the Fermi level the density of states, per eV and atom and averaged over about 0.1 eV, is highest (0.80) at the upper end of that range. Within 1.5 eV of the Fermi level it is lowest (0.077) at +0.20 eV."]}, "run_times": {"this_property": ["Our DFT code, r²SCAN single point with density of states (4 atoms, 10×10×10 k-mesh, 19×19×19 k-mesh for the density of states): 28 s on 4 vCPUs (AMD EPYC)."]}}